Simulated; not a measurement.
{"formula": "InTe3", "space_group": "Cmcm", "property": "plasma frequency and Fermi velocity", "method": {"name": "r²SCAN+rVV10", "program": "The DFT code and BoltzTraP2 26.3.1", "known_error": "In our tests on 28 metals, its plasma frequencies missed the measured ones by 13% in the median and were mostly too high, most of all in the magnets Fe and FeSn, at 1.7 and 2.6 times the measured."}, "notes": ["BoltzTraP2 interpolated the bands from 14307 irreducible k-points. The sums over the Fermi surface are at 300 K, without spin–orbit coupling. The plasma frequency is Drude's, unscreened. All electrons are taken to have one mean free path λ, which isn't calculated. Correlations that make electrons heavier are left out."], "caution": "The crystal's structure or ground state is in some doubt; see the notes after the results.", "structure": {"cell": {"a": 4.387, "b": 25.62, "c": 4.371}, "sites": [["In", "4c", 0, 0.1896, 0.25], ["Te", "4c", 0, 0.0746, 0.25], ["Te", "4c", 0, 0.3036, 0.25], ["Te", "4c", 0, 0.4332, 0.25]], "relaxed_in": "r²SCAN+rVV10", "starting_structure": "a calculated one from the Alexandria database"}, "values": {"plasma_frequency_eV": 5.81, "rms_fermi_velocity_1e5_m_per_s": 11.1, "resistivity_times_mean_free_path_1e-16_ohm_m2": 18.6, "lowest_plasma_frequency_eV": 1.82, "highest_plasma_frequency_eV": 7.18, "resistivity_times_mean_free_path_along_best_axis_1e-16_ohm_m2": 13.1, "resistivity_times_mean_free_path_along_worst_axis_1e-16_ohm_m2": 85.0}, "ground_state": {"method": "r²SCAN+rVV10", "program": "dft", "energy_above_hull_meV_per_atom": 79, "magnetic_order": "none"}, "notes_on_the_results": {"notes": ["The plasma frequency is 7.18 eV along a, 6.82 along c and 1.82 along b, with a root mean square of 5.81. On their own k-mesh, these sums have 0.32 states per eV and atom at the Fermi level.", "The resistivity times λ is 13.1 × 10⁻¹⁶ Ω m² along a, 13.8 along c and 85.0 along b, with a harmonic mean of 18.6.", "The remaining notes are on the crystal's structure and ground state.", "The crystal's relaxation moved far from the starting structure.", "The crystal's relaxation began in space group P2_1/m with 8 atoms in the primitive cell, and ended within 0.03 Å of the higher symmetry of space group Cmcm."]}, "run_times": {"this_property": ["r²SCAN+rVV10 single point with band energies, 19 runs (8 atoms, 196 k-points): from 10 s (bands at 98 k-points) to 66 s (bands at 2,044 k-points) on 16 vCPUs (AMD EPYC), summing to 11 min.", "BoltzTraP2, band interpolation and Boltzmann transport, 4 runs (8 atoms, 5 bands): from 9 s (98 irreducible k-points) to 26 s (1,824 irreducible k-points) on 4 vCPUs (AMD EPYC), summing to 58 s.", "BoltzTraP2, band interpolation and Boltzmann transport, 2 runs (8 atoms, 5 bands): 1.9 min (5,096 irreducible k-points) and 10 min (14,307 irreducible k-points) on 32 vCPUs (AMD EPYC).", "Together these used 9.6 vCPU-hours."]}}